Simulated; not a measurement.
{"formula": "NaTlPuCl6", "space_group": "P-31c", "property": "refractive index and optical absorption", "method": {"name": "r²SCAN+rVV10 by independent particles, moved to HSE06's gap, without excitons, local fields, phonons or spin–orbit coupling", "program": "dft", "known_error": "We have no test on magnets, and in our tests on 54 other crystals with direct gaps over 1.2 eV, it missed the refractive index measured below the gap by 3% on average."}, "notes": ["Spin–orbit coupling, which is left out, splits a partly filled f shell, and may change the gap and this spectrum markedly.", "The onsets share the error of HSE06's gap. We have no test on such magnets, and in our tests on four magnetic dioxides of actinides HSE06 missed the measured gap by 0.3 eV on average.", "Coordinates of k are in the reciprocal axes of the conventional cell.", "The remaining notes are on the crystal's structure and ground state.", "A partly filled 5f shell has several states in r²SCAN, and a calculation can end in one that is up to 0.1 eV per atom above the lowest, with another gap and another ranking of the magnetic orders.", "r²SCAN puts the filled 5f levels of plutonium too high and the empty ones too low, so the real gap may be much wider than r²SCAN's, as it was by 1.5 to 2 eV in our tests of three dioxides.", "r²SCAN+rVV10 can choose the wrong magnetic order, or give one to a crystal that really has none."], "caution": "Some of these results are doubtful; see the notes after them.", "values": {"refractive_index_at_long_wavelengths": 1.85, "electronic_permittivity": 3.43, "refractive_index_at_589_nm": 1.99, "refractive_index_at_589_nm_by_polarisation": {"across c": 1.99, "along c": 2.0}, "birefringence_at_long_wavelengths": 0.042, "birefringence_at_589_nm": 0.194, "abbe_number": null, "onset_of_direct_absorption_at_1_per_μm_eV": 2.0, "onset_above_band_gap_eV": 0.15, "onset_of_direct_absorption_at_10_per_μm_eV": 4.46, "direct_absorption_at_589_nm_per_μm": 3.7, "efficiency_of_an_ideal_solar_cell_0.5_μm_thick_by_direct_absorption_percent": 19.9}, "structure": {"cell": {"a": 7.073, "c": 12.836}, "sites": [["Na", "2c", "1/3", "2/3", 0.25], ["Tl", "2b", 0, 0, 0], ["Pu", "2d", "2/3", "1/3", 0.25], ["Cl", "12i", 0.0176, 0.3778, 0.6346]], "relaxed_in": "r²SCAN+rVV10", "starting_structure": "a calculated one from the Alexandria database"}, "ground_state": {"method": "r²SCAN+rVV10", "program": "dft", "energy_above_hull_meV_per_atom": 21, "magnetic_order": "ferromagnetic", "kind_of_order_is_decided_in_this_method": false}, "notes_on_the_results": {"notes": ["Every transition is moved up by 0.92 eV, which makes the least direct gap 1.98 eV, as in HSE06. The band gap in HSE06 is 1.85 eV, and without a phonon or the flip of a spin nothing is absorbed between the two.", "The transition across r²SCAN+rVV10's least direct gap, at a point near k = (0.35, −0.18, 0.06), is forbidden or nearly so: its Kane energy 2|p|²/m is under 0.01 eV. No transition at that point up to 3.0 eV higher has a mean Kane energy of 1 eV.", "Some polarisation reaches 1 per μm at 1.98 eV, and at 2.31 eV all of them do, a spread of 0.33 eV. By axis, it is first reached at 1.99 eV across c and 2.02 eV along c.", "Up to 9 eV, the mean ε₂, smoothed by 0.1 eV, has 5 peaks, of which the lowest in energy and the most prominent are 0.84 at 2.4 eV, 1.8 at 5.3 eV, 3.8 at 6.6 eV and 3.6 at 7.9 eV.", "Light of 589 nm lies above the direct gap, so the index there is the real part of a complex one, which we haven't tested and which can change fast with the wavelength. The mean index doesn't rise from 656 nm to 486, where it is 1.98 and 1.83, so it has no Abbe number.", "Sunlight (AM1.5G) offers 18.3 mA/cm² above the band gap of 1.85 eV, of which a film 500 nm thick on a mirror, with no reflection at its front, absorbs 14.0 by direct transitions. With only the radiative loss of a perfect absorber with that gap, a film's efficiency would be 19.9%.", "In a magnet one shift for all transitions is crude, and those within an ion's own shell, which colour many such crystals, are missing. Its magnetic order, with its orbitals, has less symmetry than the given structure, and so adds to any difference between polarisations. Domains, or warmth, would average that part out. With Tl and Pu, spin–orbit coupling could lower the edge by anything from almost nothing to about 1.2 eV, and no value from this spectrum is corrected for that. If p, d or f levels of Tl and Pu form a band edge, spin–orbit coupling mixes them, which can brighten a weak or forbidden transition, though not one that parity forbids, and can shrink the spread between polarisations. r²SCAN+rVV10 misplaces the f levels of Pu, so the transitions from or to them are unreliable.", "The order of its spins splits polarisations that the given structure makes alike, so the spread of the onsets is unsure, and the birefringence may owe something to that order.", "The remaining notes are on the crystal's structure and ground state.", "The ground state's moments on plutonium are the spins alone, without the orbital moments that spin–orbit coupling brings. The real moments on plutonium, and their order, may be quite different, or they may vanish.", "The magnetic order is undecided, since the lowest states are too close to rank with confidence.", "A distortion to a lower symmetry strains the crystal by up to 1.4% and shifts atoms by up to 0.05 Å, which is averaged out in the structure that is given."]}, "run_times": {"this_property": ["HSE06 single point with band energies (18 atoms, 18 k-points, bands at 7 k-points, spin-polarised): 10 min on 16 vCPUs (AMD EPYC).", "HSE06 single point with band energies (18 atoms, 18 k-points, bands at 7 k-points, spin-polarised): 13 min on 32 vCPUs (Intel Xeon).", "PBEsol+U single point, 2 runs (18 atoms, 4 k-points, spin-polarised): 16 to 28 s each on 4 vCPUs (Intel Xeon).", "PBEsol+U search for the lowest filling of the orbitals (18 atoms, 4 k-points, spin-polarised, light settings): 1.9 min on 4 vCPUs (Intel Xeon).", "r²SCAN+rVV10 single point with independent-particle optics, 2 runs (18 atoms, 75 k-points, spin-polarised): 86 s (1 k-point for the optics, 53 empty bands) and 12 min (121 empty bands, k·p interpolation between the k-points) on 16 vCPUs (AMD EPYC).", "Together these used 14 vCPU-hours."]}}